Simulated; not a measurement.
{"formula": "CsCdZnCl5", "space_group": "C2/c", "property": "band gap", "method": {"name": "HSE06, without phonons or spin–orbit coupling, but for the values that name the coupling", "program": "dft"}, "notes": ["Coordinates of k are in the reciprocal axes of the conventional cell."], "structure": {"cell": {"a": 8.949, "b": 12.071, "c": 9.259, "beta": 112.49}, "sites": [["Cs", "4e", 0, 0.3539, 0.25], ["Cd", "4a", 0, 0, 0], ["Zn", "4e", 0, 0.6929, 0.25], ["Cl", "4e", 0, 0.0753, 0.25], ["Cl", "8f", 0.1065, 0.2021, 0.6099], ["Cl", "8f", 0.1904, 0.4124, 0.9361]], "relaxed_in": "r²SCAN+rVV10", "starting_structure": "a calculated one from the Alexandria database"}, "values": {"band_gap_eV": 4.74, "gap_type": "indirect", "valence_top_at": "zone-boundary point k = (0, 1, 0)", "conduction_bottom_at": "Γ", "least_direct_gap_eV": 4.82, "least_direct_gap_at": "Γ", "band_gap_with_spin_orbit_eV": 4.74}, "ground_state": {"method": "r²SCAN+rVV10", "program": "dft", "energy_above_hull_meV_per_atom": 36, "band_gap_eV": 3.93, "magnetic_order": "none"}, "notes_on_the_results": {"notes": ["Spin–orbit coupling doesn't change the gap in r²SCAN on this structure, and so is taken not to change HSE06's."], "on_the_method": {"known_error": "In our tests on ten ionic halides to which it gave 4 to 6 eV, HSE06 was 1.1 to 2.6 eV narrower than the measured band gap."}}, "run_times": {"this_property": ["HSE06 single point with band energies (16 atoms, 18 k-points, bands at 5 k-points): 35 s on 16 vCPUs (Intel Xeon).", "r²SCAN single point (16 atoms, 3×3×3 k-mesh): 16 s on 4 vCPUs (Intel Xeon).", "r²SCAN single point (16 atoms, 84 k-points): 13 s on 16 vCPUs (Intel Xeon).", "r²SCAN single point with band energies, 2 runs (16 atoms, 3×3×3 k-mesh): 7 s (bands at 29 k-points) and 16 s (bands at 56 k-points) on 16 vCPUs (Intel Xeon).", "r²SCAN single point with band energies (16 atoms, 3×3×3 k-mesh, bands at 10 k-points): 20 s on 4 vCPUs (Intel Xeon).", "r²SCAN+SOC single point with band energies (16 atoms, 3×3×3 k-mesh, with a search for the band edges over many further k-points): 30 s on 16 vCPUs (Intel Xeon).", "Together these used 29 vCPU-minutes.", "Of these, the runs added for a study of the band edges with spin–orbit coupling (methods run: r²SCAN, r²SCAN+SOC) used 20 vCPU-minutes.", "A calculation may also rest on runs that weren't added for it."]}}